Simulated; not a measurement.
{"formula": "C5H6BrNO4S", "space_group": "P2_1/c", "property": "Bader charges", "method": {"name": "r²SCAN+rVV10, with Bader's analysis of the density", "program": "our DFT code", "known_error": "In our tests on over 100 crystals, our DFT code's and VASP's mean charges of an element differed by 0.01 e in the median, and by about 0.3 e at most, in perchlorates, where our DFT code's match a calculation with all the electrons."}, "notes": ["Sites are numbered by element in the order of the structure's list, and are given only where an element's atoms differ by 0.05 e or more.", "A Bader charge is not an oxidation state: in a salt it's usually smaller, and in an alloy it also counts how the atoms share the space.", "Our own script averages the atoms' charges, and gives any maximum of the density on a bond between two like atoms of a non-metal or metalloid to those atoms.", "The remaining notes are on the crystal's structure and ground state.", "In a crystal of molecules, the gap in r²SCAN+rVV10 was typically 35 to 45% narrower than by G₀W₀ in our tests."], "values": {"mean_charges_e": {"C": -0.03, "H": 0.11, "O": -0.92, "N": 0.48, "S": 2.66, "Br": 0.04}, "charges_of_unlike_sites_e": {"C1": 0.09, "C2": -0.18, "C3": -0.02, "C4": 0.23, "C5": -0.29, "H1": 0.04, "H2": 0.15, "H3": 0.09, "H4": 0.13, "H5": 0.08, "H6": 0.17, "O1": -0.49, "O2": -1.36, "O3": -0.47, "O4": -1.37}, "mean_basin_volumes_Å3": {"C": 9.2, "H": 5.7, "O": 17.0, "N": 6.5, "S": 6.8, "Br": 35.8}}, "structure": {"cell": {"a": 4.971, "b": 17.816, "c": 9.99, "beta": 114.61}, "sites": [["C", "4e", 0.0188, 0.1, 0.2484], ["C", "4e", 0.0279, 0.2185, 0.3842], ["C", "4e", 0.1467, 0.0281, 0.229], ["C", "4e", 0.1523, 0.1393, 0.3953], ["C", "4e", 0.2059, 0.6376, 0.3528], ["H", "4e", 0.008, 0.0015, 0.1249], ["H", "4e", 0.0419, 0.7323, 0.0288], ["H", "4e", 0.1771, 0.5108, 0.8188], ["H", "4e", 0.1878, 0.2409, 0.8801], ["H", "4e", 0.3666, 0.0385, 0.2324], ["H", "4e", 0.3927, 0.1398, 0.4421], ["O", "4e", 0.1781, 0.5733, 0.0335], ["O", "4e", 0.2529, 0.7152, 0.8774], ["O", "4e", 0.2729, 0.0865, 0.6291], ["O", "4e", 0.4371, 0.2185, 0.2233], ["N", "4e", 0.0764, 0.0953, 0.5069], ["S", "4e", 0.2853, 0.7236, 0.2903], ["Br", "4e", 0.4315, 0.6124, 0.5492]], "relaxed_in": "r²SCAN+rVV10", "starting_structure": "a measured one from the Crystallography Open Database"}, "ground_state": {"method": "r²SCAN+rVV10", "program": "our DFT code", "energy_above_hull_meV_per_atom": 467, "magnetic_order": "none"}, "notes_on_the_results": {"notes": ["The remaining notes are on the crystal's structure and ground state.", "Its volume ends 5% smaller than in the measured structure from which it began. The calculation leaves out thermal and zero-point expansion."]}, "run_times": {"this_property": ["Our DFT code, r²SCAN+rVV10 single point with Bader charges (72 atoms, 56 k-points): 38 s on 16 vCPUs (AMD EPYC)."]}}